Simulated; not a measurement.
{"formula": "Sr4Hf3SnO12", "space_group": "P-1", "property": "point defect", "of": {"defect": "Sn on Hf's site", "site": ["Hf", "1a", 0, 0, 0]}, "method": {"name": "DD-RSH-CAM supercell at one k-point, with the atoms held where r²SCAN left them after a search in PBEsol, and corrected for its size", "program": "VASP 6.6.1, with our DFT code for the band gap and the permittivities, and pydefect 0.10.1 for the correction"}, "notes": ["An electron that might trap itself beside it wasn't sought. This Sn has no valence electron left to give once the defect's charge is 0, so at +2 the further holes are on the host's atoms. Only the nearest neighbours are listed, so longer bonds may be left out.", "The remaining notes are on the crystal's structure and ground state.", "The gap in r²SCAN is typically 20 to 30% too narrow, by our tests."], "caution": "Some of these results are doubtful; see the notes after them.", "values": {"host_band_gap_eV": 7.27, "stable_charges": null, "transition_levels": [{"charges": "+2/0", "above_valence_band_eV": null, "below_conduction_band_eV": null}, {"charges": "0/-2", "above_valence_band_eV": null, "below_conduction_band_eV": null}]}, "structure": {"cell": {"a": 5.757, "b": 5.779, "c": 8.146, "alpha": 90.03, "beta": 90.02, "gamma": 90.03}, "sites": [["Sr", "2i", 0.0061, 0.5249, 0.2511], ["Sr", "2i", 0.4955, 0.0256, 0.2514], ["Hf", "1a", 0, 0, 0], ["Hf", "1b", 0, 0, 0.5], ["Hf", "1e", 0.5, 0.5, 0], ["Sn", "1h", 0.5, 0.5, 0.5], ["O", "2i", 0.0668, 0.0145, 0.7498], ["O", "2i", 0.215, 0.285, 0.035], ["O", "2i", 0.2227, 0.2787, 0.4638], ["O", "2i", 0.2792, 0.7775, 0.4647], ["O", "2i", 0.2851, 0.7848, 0.0346], ["O", "2i", 0.4323, 0.5134, 0.749]], "relaxed_in": "r²SCAN", "starting_structure": "a guess, made by putting other elements into another crystal's structure, and relaxing or resizing it with learned potentials"}, "ground_state": {"method": "r²SCAN", "program": "our DFT code", "energy_above_hull_meV_per_atom": 0, "magnetic_order": "none"}, "notes_on_the_results": {"notes": ["Charges from +2 to −2 were calculated, in a supercell of 80 atoms whose images lie 11.5 Å apart. There, at one mean-value k-point, away from Γ, VASP relaxed 19 defect structures with PBEsol, and then, with r²SCAN, the best at each charge that the defect held. A relaxation stops, often at its first step in the second functional, once it is predicted to gain under 4 meV more in the first or 8 meV in the second, and that gain is counted. One that runs out of steps may have up to 50 meV left. The size correction (after Kumagai and Oba) uses a static permittivity of 23 to 28 by axis. Of three sites it is on the one that is lowest at a charge of 0, by 0.07 and 0.13 eV in PBEsol. Its other charges were started only there, and on another site its levels may differ.", "VASP then ran DD-RSH-CAM on five of the defect's structures and on the perfect cell, with the atoms held. Those are the states that were stable in r²SCAN or might become so, and the hybrid hasn't tested any other charge. The valence-band top is the perfect cell's highest level, moved by r²SCAN's step from its k-point to the true top, and the gap of 7.3 eV is DD-RSH-CAM's by our DFT code. These values leave out spin–orbit coupling, which hardly changes the ground state's gap. DD-RSH-CAM's share of exact exchange falls from 100% at short range to 25% at long range, which is the inverse of the crystal's electronic permittivity, and is half way between at 0.3 Å. Where a band edge is made of d levels whose shell isn't full, DD-RSH-CAM's gap can be far too wide: by 1 to 3 eV in the monoxides from MnO to NiO (Liu et al., 2020, J. Phys.: Condens. Matter 32, 015502). In our tests it is 0.7 eV too wide in TiO₂, whose shell is empty, and in LiCoO₂, whose cobalt has no moment, it is 6.5 eV where HSE06 gives 4.2.", "The study in r²SCAN has these doubts. At a charge of −2, but for the move of the conduction-band bottom to HSE06's, electrons are bound hardly more deeply than in the perfect crystal, if at all, and may lie on the host. So that charge isn't counted. A hole traps itself beside it by 0.52 eV, and in the perfect crystal by 0.52 eV, so the defect hardly binds it, and the energy and levels at a charge of +1 aren't counted. Whether a charge more negative than 0 is stable isn't known, since that turns on an energy that this method can't give. The hybrid ran only on its structures, so a level beside a charge of +1 and −2 isn't settled here either.", "As the Fermi level rises through the gap, the defect's charge seems to go from +2 to 0, then −2. (+2/0) isn't settled, and came out 1.25 eV above the valence-band top and 6.02 eV below the conduction-band bottom. It takes more than one electron at once, but there the charge +1 lies 0.02 eV higher, so near that a negative U isn't shown. (0/−2) isn't settled, and came out 6.16 eV above the valence-band top and 1.11 eV below the conduction-band bottom. It takes more than one electron at once (negative U), and there the charge −1 lies 0.49 eV higher.", "Counting from the valence-band top, the study from r²SCAN's energies, in HSE06's gap of 5.9 eV, has (+1/0) at 0.52 eV; (0/−2) at 5.27 eV. That puts (+1/0) 5.41 eV and (0/−2) 0.65 eV below HSE06's conduction-band bottom. That study's energy at a charge of +1 isn't plain r²SCAN's, whose self-interaction tends to spread a carrier. The trapped hole's energy is taken from its orbital, as calculated in the same structure without that carrier. Not all of that study's levels are settled.", "At a charge of 0, it has 6 O at 2.07 Å, where Hf had 6 O at 2.08 Å. At a charge of −2, it has 6 O at 2.07 Å, where Hf had 6 O at 2.08 Å. At a charge of +2, it has 6 O at 1.97 to 2.18 Å, where Hf had 6 O at 2.08 Å, and lies 0.3 Å off the site, and one O atom has moved 1.0 Å off its site, and two O have formed a bond of 1.56 Å.", "At a charge of +2, DD-RSH-CAM leaves a force of 1.5 eV/Å, net of any in the perfect cell, on an atom, so that state might gain up to some tenths of an eV by relaxing. With self-interaction taken out, the study in r²SCAN traps a hole 0.52 eV from the valence-band top, at a charge of +1. Methods can differ by half an eV or more on such a carrier, even on one structure."], "on_the_method": {"known_error": "This sort of defect wasn't checked systematically, but donors' levels deeper than 0.1 eV were 0.4 eV from measured ones on average, and anion vacancies' 0.2 eV."}}, "run_times": {"this_property": ["Our DFT code, r²SCAN DFPT permittivity and Born charges with their ground state (20 atoms, 36 k-points, further k-points of its own for the field's response): 21 s on 16 vCPUs (AMD EPYC).", "Our DFT code, RPA@r²SCAN dielectric matrix at one q-point with its ground state (20 atoms, 2 k-points, 1,131 empty bands, 150 eV screening cutoff): 25 s on 16 vCPUs (AMD EPYC).", "Our DFT code, DD-RSH-CAM single point (20 atoms, 24 k-points): 3.4 min on 16 vCPUs (Intel Xeon).", "Our DFT code, DD-RSH-CAM's screened stand-in single point with band energies (20 atoms, 24 k-points, bands at 2 k-points): 3.5 min on 16 vCPUs (Intel Xeon).", "Our DFT code, r²SCAN single point (20 atoms, 36 k-points): 15 s on 4 vCPUs (Intel Xeon).", "Our DFT code, HSE06 single point with band energies (20 atoms, 24 k-points, bands at 2 k-points): 1.9 min on 16 vCPUs (AMD EPYC).", "Our DFT code, r²SCAN single point with band energies (20 atoms, 64 k-points, bands at 4 k-points): 11 s on 16 vCPUs (AMD EPYC).", "Our DFT code, r²SCAN DFPT Γ-point phonons, permittivity and Born charges with their ground state (20 atoms, 36 k-points, further k-points of its own for the field's response): 65 s on 16 vCPUs (AMD EPYC).", "pydefect, finite-size charge corrections, 24 runs: 1 to 5 s each on 4 vCPUs (AMD EPYC), summing to 63 s.", "Its runs, timed or not, include those on the perfect crystal, and the semilocal search for the defect's structures."]}}